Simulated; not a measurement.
{"formula": "GeS", "space_group": "P3m1", "property": "band gap under pressure", "method": {"name": "r²SCAN+rVV10, from cells of slightly less and more volume with the shape and atoms relaxed, at 0 K", "program": "dft", "known_error": "In our tests of r²SCAN on nine mostly stiff crystals without moments, the gap's dE/d ln V was on average 1.0 eV from the measured one and its dE/dP 7 meV per GPa, though a soft crystal's error per GPa can be many times that."}, "notes": ["Its molecules, chains or layers are only weakly bound to one another, so the modulus, and any slope per GPa, is rough."], "caution": "The crystal's structure or ground state is in some doubt; see the notes after the results.", "structure": {"cell": {"a": 3.469, "c": 4.555}, "sites": [["Ge", "1a", 0, 0, 0], ["S", "1b", "1/3", "2/3", 0.2957]], "relaxed_in": "r²SCAN+rVV10", "starting_structure": "a calculated one from the Alexandria database"}, "values": {"gap_slope_with_pressure_meV_per_GPa": -530, "gap_slope_with_log_volume_eV": 10.1, "least_direct_gap_slope_with_log_volume_eV": 3.56, "hydrostatic_bulk_modulus_GPa": 19.0}, "measured": ["Measured on GeS (alpha-SnS type, Pnma): bulk modulus 40.7 GPa."], "ground_state": {"method": "r²SCAN+rVV10", "program": "dft", "energy_above_hull_meV_per_atom": 86, "band_gap_eV": 0.73, "magnetic_order": "none"}, "notes_on_the_results": {"notes": ["With 2% less and more volume (steps of 0.02 in ln V), and the shape and atoms relaxed, the pressure changes by +0.42 and −0.34 GPa, which is a bulk modulus of 19.0 GPa. Each 1% of volume changes a by 0.08% and c by 0.84%.", "The r²SCAN+rVV10 gap changes by −206 meV when squeezed and by +196 meV when stretched, so dE/d ln V is 10.07 eV and dE/dP is −529.5 meV per GPa.", "The least direct gap changes by −73 meV when squeezed and by +69 meV when stretched, so its dE/d ln V is 3.56 eV and its dE/dP is −187.0 meV per GPa.", "The remaining notes are on the crystal's structure and ground state.", "Another structure of this formula, a measured one (COD 2107064) in space group Pnma, lies 66 meV per atom below the crystal.", "At its size, the gap in r²SCAN+rVV10 is typically 20 to 40% too narrow, by our tests, and can be under half the real one."]}, "run_times": {"this_property": ["r²SCAN+rVV10 relaxation in a fixed cell, 5 runs (2 atoms, 864 k-points): from 6 s (1 step) to 11 s (3 steps) on 4 vCPUs (AMD EPYC), summing to 44 s.", "r²SCAN+rVV10 single point with band energies, 3 runs (2 atoms, bands at 85 k-points): from 6 s (486 k-points) to 6 s (525 k-points) on 4 vCPUs (AMD EPYC), summing to 18 s.", "Together these used 4.1 vCPU-minutes."]}}